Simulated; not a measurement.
{"formula": "Li2SrGeTe4", "space_group": "I-42m", "property": "refractive index and optical absorption", "method": {"name": "r²SCAN+rVV10 by independent particles, moved to HSE06's gap, without excitons, local fields, phonons or spin–orbit coupling", "program": "dft", "known_error": "In our tests on 54 crystals with direct gaps over 1.2 eV, it missed the refractive index measured below the gap by 3% on average, while Abbe numbers were about a quarter too high, and absorption near the edge was often only half the measured."}, "notes": ["Coordinates of k are in the reciprocal axes of the conventional cell.", "The remaining notes are on the crystal's structure and ground state.", "The ground state's two gaps alone don't show whether spin–orbit coupling has inverted the bands."], "caution": "Some of these results are doubtful; see the notes after them.", "values": {"refractive_index_at_long_wavelengths": 2.66, "electronic_permittivity": 7.07, "refractive_index_at_589_nm": 3.02, "refractive_index_at_589_nm_by_polarisation": {"across c": 3.06, "along c": 2.93}, "birefringence_at_long_wavelengths": 0.092, "birefringence_at_589_nm": 0.132, "abbe_number": null, "onset_of_direct_absorption_at_1_per_μm_eV": 2.0, "onset_above_band_gap_eV": 1.26, "onset_of_direct_absorption_at_10_per_μm_eV": 2.67, "direct_absorption_at_589_nm_per_μm": 1.3, "efficiency_of_an_ideal_solar_cell_0.5_μm_thick_by_direct_absorption_percent": 8.3}, "structure": {"cell": {"a": 7.505, "c": 8.551}, "sites": [["Li", "4d", 0, 0.5, 0.25], ["Sr", "2a", 0, 0, 0], ["Ge", "2b", 0, 0, 0.5], ["Te", "8i", 0.2007, 0.2007, 0.3294]], "relaxed_in": "r²SCAN+rVV10", "starting_structure": "a calculated one, made by putting other elements into a structure from the Materials Project or the Crystallography Open Database and relaxing it with the learned potential PET-OMat"}, "ground_state": {"method": "r²SCAN+rVV10", "program": "dft", "energy_above_hull_meV_per_atom": 6, "magnetic_order": "none"}, "notes_on_the_results": {"notes": ["Every transition is moved up by 0.41 eV, which makes the least direct gap 0.74 eV, as in HSE06. That is also its band gap.", "The transition across r²SCAN+rVV10's least direct gap, at the zone-boundary point k = (0, 0, 1), is forbidden or nearly so: its Kane energy 2|p|²/m is under 0.01 eV. The first transition at that point whose mean Kane energy is 1 eV or more lies 2.52 eV higher.", "Direct absorption that is under 1 per μm, but can still matter in a thick piece, begins at the least direct gap of 0.74 eV.", "The polarisations' onsets lie close together: their spread, from where one reaches 1 per μm to where all do, is 0.01 eV.", "Up to 8 eV, the mean ε₂, smoothed by 0.1 eV, has peaks of 7.3 at 3.2 eV and 14 at 5.0 eV.", "Light of 589 nm lies above the direct gap, so the index there is the real part of a complex one, which we haven't tested and which can change fast with the wavelength. The mean index rises by 0.4497 from 656 to 486 nm, for an Abbe number of 4.5, which doesn't count, since the crystal absorbs at or near those wavelengths.", "Sunlight (AM1.5G) offers 58.6 mA/cm² above the band gap of 0.74 eV, of which a film 500 nm thick on a mirror, with no reflection at its front, absorbs 21.0. With only the radiative loss of a perfect absorber with that gap, a film's efficiency would be 8.3%. That is as uncertain as the absorption near the edge.", "The shift exceeds the gap that it corrects, so the strength of the absorption near the edge is uncertain. If p, d or f levels of Te form a band edge, spin–orbit coupling mixes them, which can brighten a weak or forbidden transition, though not one that parity forbids.", "The onsets share the error of HSE06's gap. In our tests on 27 semiconductors to which it gave under 1 eV, HSE06 missed the measured gap by 0.2 eV on average.", "The remaining notes are on the crystal's structure and ground state.", "In r²SCAN+rVV10, a gap as narrow as this crystal's is often half the real one, or less."]}, "run_times": {"this_property": ["HSE06 single point (8 atoms, 4×4×4 k-mesh): 20 s on 16 vCPUs (Intel Xeon).", "r²SCAN+rVV10 single point with independent-particle optics (8 atoms, 5×5×5 k-mesh, 95 bands, k·p interpolation between the k-points): 55 s on 4 vCPUs (AMD EPYC).", "r²SCAN+rVV10 single point with independent-particle optics (8 atoms, 5×5×5 k-mesh, 1 k-point for the optics, 16 empty bands): 27 s on 4 vCPUs (AMD EPYC).", "Together these used 11 vCPU-minutes."]}}